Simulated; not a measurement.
{"material": "amorphous SiO₂/largely crystalline HfO₂ with an oxide layer of 75% Po and 25% Ta", "family": "dipole layers between amorphous silica and largely crystalline hafnia", "design": {"dopant": "Po", "codopant": "Ta", "share": 25}, "added_cations_1e14_per_cm2": {"Po": 5.44, "Ta": 1.81}, "method": "Learned potentials made this structure. NEP89 quenched the two films, and PET-MAD relaxed them, and then, with every mass set to 25 u, melted the middle of the stack at 5000 K, held it at 3200 K for 4.5 ps, cooled it to 1400 K in 9 ps and then to 100 K, and relaxed it. r²SCAN at 500 eV (PAW, Γ point, dipole correction) then relaxed it for up to 12 steps, towards 0.12 eV/Å. Atoms tagged 0 stayed where the potentials put them, and those tagged 2 moved as one body. The undoped stacks' and crystalline oxides' values were calculated beforehand in the DFT code, with the same PAW files. A threshold shift is the vacuum step of a blank, which is the same stack with a layer of HfO₂, less this stack's.", "check_against_measurements": "This method missed its check: for six elements, differences between mean shifts were 0.32 V off, where 0.25 was allowed and predicting no change gives 0.44. That supports a large change's direction, and not its size. The other quantities are unchecked. No measured shift was compared for Po.", "limits": "There is no silicon channel, gate metal or fixed charge, and the layer was put at the interface by hand. The potentials have no explicit long-range electrostatics. PET-MAD's energies favour large dipoles more than r²SCAN's do, so it probably exaggerates differences between layers. The slab's free faces can set its gap. The melt's height is fixed by an assumed volume for each oxide, which the added thickness mostly repeats.", "note": "This is one small glass. Its step scatters from glass to glass by 0.6 to 1.2 V, depending on the layer, so only the mean of many is a prediction. A state's shares are as the DFT code divides it among the atoms, and another division would give other shares.", "zero_of_the_shifts": "The blank only adds HfO₂ to HfO₂, which should shift nothing, yet its vacuum step lies 0.26 ± 0.05 V from that of the stack with no layer, for an unknown cause. So the zero of these shifts is unsure by about that much, and those from the blank were mostly more negative than the measured ones.", "threshold_shift_of_all_cells_V": {"mean": -0.857, "standard_error": 0.063, "cells": 126, "mean_from_the_stack_with_no_layer": -0.587}, "r2SCAN": {"vacuum_step_hafnia_less_silica_eV": -0.574, "slab_gap_eV": 3.153, "highest_filled_state_shares": {"O": 0.95, "Si": 0.0, "Hf": 0.04, "Po": 0.0, "Ta": 0.0}, "lowest_empty_state_shares": {"O": 0.43, "Si": 0.0, "Hf": 0.03, "Po": 0.34, "Ta": 0.2}, "threshold_shift_V": -0.927, "largest_force_left_eV_per_angstrom": 0.264, "dopants": {"Po": {"effective_coordination_number": 4.36, "oxygen_bond_angstrom": 2.129, "share_of_its_oxygens_on_Si": 0.08, "share_of_its_oxygens_on_Hf": 0.67}, "Ta": {"effective_coordination_number": 4.93, "oxygen_bond_angstrom": 1.946, "share_of_its_oxygens_on_Si": 0.09, "share_of_its_oxygens_on_Hf": 0.55}}, "Si_O_Si_bridges": 45, "oxygens_on_one_Si": 6, "O_O_bonds": 0}, "structure_from_the_learned_potentials": {"cell_angstrom": [10.5, 10.5, 30.0], "elements": "O Si O O O O Si O O O Si O O O Si O O Si O Si O Si O O O Si O Si Si O Si Si O O O O Si O O O O O Si O O O O O Si Si Si Si O O O O O O O O Si O O Si Si Si O O Si O Si O O Hf O Hf Hf Hf Hf O Hf O Hf Hf O O Hf O Hf O Hf O Hf O O Hf O O O Hf O Hf O O O O O O O O O O Hf O O O O O O O O O O O Hf Hf Hf O Hf O O Hf O O O O Hf O Hf O Hf O O O O O O Po Ta Po O O O O O Po O Po O O O O Ta O O Po O O Po", "tags": "0101000010011010010001010111010000100011110111101101010110111110100100111122112212211212121122221111122122211221212221111222122111121211122221211111111111111111111111111", "positions_angstrom": [[2.121, 7.28, 5.305], [6.609, 8.413, 9.968], [10.264, 1.556, 8.04], [4.554, 2.982, 11.782], [2.691, 8.242, 7.794], [8.355, 8.876, 6.859], [4.831, 10.38, 6.189], [0.05, 10.174, 6.079], [8.275, 7.915, 12.653], [6.27, 8.581, 8.427], [0.687, 0.964, 6.816], [1.583, 5.423, 14.737], [1.408, 2.586, 10.062], [10.127, 7.461, 5.676], [1.413, 7.97, 11.374], [0.096, 8.623, 8.092], [5.405, 4.219, 6.455], [6.217, 5.456, 9.984], [1.073, 3.748, 7.645], [0.381, 2.865, 8.799], [3.674, 9.359, 5.61], [8.481, 3.768, 10.597], [3.021, 3.514, 5.782], [7.971, 9.182, 10.379], [0.8, 4.905, 5.321], [4.795, 4.421, 12.499], [5.797, 4.12, 13.765], [4.023, 1.716, 12.644], [0.868, 6.426, 5.889], [5.434, 5.379, 11.396], [1.425, 3.586, 6.069], [3.498, 0.993, 8.411], [4.831, 1.484, 5.714], [4.603, 10.494, 7.781], [5.22, 8.88, 10.676], [6.742, 6.724, 6.698], [9.913, 8.779, 6.63], [4.023, 2.496, 8.013], [3.464, 0.487, 9.94], [9.713, 5.91, 13.989], [5.163, 8.231, 16.491], [7.144, 4.171, 9.778], [6.857, 8.356, 6.941], [1.568, 6.853, 12.508], [1.306, 4.2, 12.235], [9.621, 3.588, 9.476], [6.994, 6.855, 10.202], [1.055, 6.288, 7.507], [1.903, 5.406, 13.166], [5.317, 3.076, 14.963], [1.317, 7.613, 8.397], [8.92, 9.037, 11.698], [0.813, 2.128, 5.666], [0.002, 8.768, 11.452], [2.126, 0.716, 7.559], [4.525, 0.254, 12.239], [8.921, 4.963, 11.567], [6.137, 9.443, 5.945], [8.105, 2.399, 11.42], [1.468, 7.238, 9.935], [3.971, 9.853, 11.012], [10.478, 1.919, 12.204], [3.514, 5.171, 13.075], [5.452, 5.758, 7.068], [8.944, 1.557, 12.528], [3.242, 7.932, 6.277], [4.287, 6.706, 6.461], [2.666, 9.007, 11.459], [4.372, 2.923, 6.47], [5.309, 5.519, 8.675], [1.289, 2.678, 11.699], [8.702, 9.277, 15.893], [6.152, 2.302, 18.741], [7.434, 0.852, 19.377], [2.49, 3.439, 22.674], [4.24, 4.853, 23.16], [6.082, 3.423, 20.486], [9.402, 9.01, 20.575], [4.24, 10.1, 23.173], [5.994, 5.965, 22.88], [7.51, 3.442, 17.47], [9.489, 3.435, 22.678], [0.74, 4.85, 23.16], [9.62, 3.489, 20.636], [4.614, 2.021, 20.889], [2.49, 0.713, 22.877], [2.823, 2.613, 20.721], [4.239, 8.726, 24.645], [3.423, 5.898, 19.594], [7.736, 3.478, 24.633], [10.284, 8.611, 17.056], [0.964, 6.933, 16.98], [9.491, 2.184, 24.262], [2.489, 8.687, 22.69], [4.236, 3.481, 24.631], [0.741, 10.099, 23.173], [3.263, 8.647, 18.006], [9.376, 0.191, 19.364], [0.744, 9.687, 21.075], [10.215, 5.497, 15.882], [1.194, 8.917, 15.505], [7.742, 4.851, 23.163], [0.739, 6.285, 24.691], [1.034, 9.655, 18.376], [4.24, 1.042, 24.69], [5.987, 3.441, 22.676], [5.987, 8.688, 22.69], [0.624, 2.1, 20.527], [4.156, 4.556, 20.965], [0.74, 1.041, 24.692], [0.743, 3.479, 24.631], [2.116, 7.216, 20.067], [2.49, 7.432, 24.269], [0.607, 4.701, 21.058], [7.745, 6.285, 24.693], [9.49, 0.708, 22.882], [5.992, 0.713, 22.879], [3.467, 9.93, 15.418], [6.128, 9.838, 18.919], [7.621, 9.968, 21.036], [3.26, 5.7, 17.533], [9.491, 5.963, 22.875], [9.488, 8.684, 22.688], [4.24, 6.286, 24.689], [5.915, 8.596, 20.537], [7.738, 10.098, 23.175], [5.99, 2.189, 24.26], [2.546, 0.837, 19.53], [2.427, 9.167, 20.081], [4.941, 7.023, 19.949], [2.452, 1.816, 16.61], [2.491, 2.189, 24.259], [4.196, 9.604, 20.99], [2.489, 5.965, 22.875], [6.846, 6.941, 14.865], [10.381, 0.519, 16.238], [8.222, 0.777, 15.691], [7.74, 1.04, 24.695], [9.492, 7.431, 24.269], [0.74, 8.726, 24.645], [5.992, 7.434, 24.271], [6.973, 7.425, 18.053], [7.735, 8.725, 24.646], [7.742, 2.201, 20.799], [8.772, 10.457, 12.43], [9.1, 3.643, 18.729], [2.416, 1.785, 12.47], [4.714, 10.145, 17.127], [2.68, 3.733, 17.048], [0.656, 1.163, 18.602], [6.54, 10.106, 15.935], [4.456, 1.919, 14.186], [2.841, 3.62, 18.923], [6.524, 4.757, 18.753], [8.589, 1.85, 14.058], [7.935, 5.978, 13.171], [9.655, 7.954, 18.94], [2.869, 7.46, 16.283], [7.761, 7.512, 20.688], [0.914, 4.081, 16.837], [4.267, 3.825, 15.932], [8.998, 7.002, 16.57], [7.16, 8.062, 16.25], [8.222, 1.478, 17.509], [8.598, 4.37, 16.118], [8.153, 6.182, 19.189], [7.794, 4.732, 21.032], [6.539, 2.459, 15.795], [1.663, 0.419, 15.121]]}, "structure_after_r2SCAN": {"cell_angstrom": [10.5, 10.5, 30.0], "elements": "O Si O O O O Si O O O Si O O O Si O O Si O Si O Si O O O Si O Si Si O Si Si O O O O Si O O O O O Si O O O O O Si Si Si Si O O O O O O O O Si O O Si Si Si O O Si O Si O O Hf O Hf Hf Hf Hf O Hf O Hf Hf O O Hf O Hf O Hf O Hf O O Hf O O O Hf O Hf O O O O O O O O O O Hf O O O O O O O O O O O Hf Hf Hf O Hf O O Hf O O O O Hf O Hf O Hf O O O O O O Po Ta Po O O O O O Po O Po O O O O Ta O O Po O O Po", "tags": "0101000010011010010001010111010000100011110111101101010110111110100100111122112212211212121122221111122122211221212221111222122111121211122221211111111111111111111111111", "positions_angstrom": [[2.121, 7.28, 5.305], [6.659, 8.506, 9.964], [10.264, 1.556, 8.04], [4.518, 3.088, 11.817], [2.691, 8.242, 7.794], [8.355, 8.876, 6.859], [4.831, 10.38, 6.189], [0.05, 10.174, 6.079], [8.369, 8.03, 12.552], [6.27, 8.581, 8.427], [0.687, 0.964, 6.816], [1.503, 5.342, 14.77], [1.349, 2.562, 10.104], [10.127, 7.461, 5.676], [1.468, 8.016, 11.374], [0.096, 8.623, 8.092], [5.405, 4.219, 6.455], [6.223, 5.535, 9.984], [1.073, 3.748, 7.645], [0.381, 2.865, 8.799], [3.674, 9.359, 5.61], [8.499, 3.846, 10.594], [3.021, 3.514, 5.782], [8.056, 9.261, 10.283], [0.8, 4.905, 5.321], [4.756, 4.542, 12.505], [5.752, 4.297, 13.788], [3.977, 1.837, 12.693], [0.868, 6.426, 5.889], [5.42, 5.455, 11.384], [1.425, 3.586, 6.069], [3.498, 0.993, 8.411], [4.831, 1.484, 5.714], [4.603, 10.494, 7.781], [5.326, 9.05, 10.719], [6.742, 6.724, 6.698], [9.913, 8.779, 6.63], [4.023, 2.496, 8.013], [3.473, 0.524, 9.95], [9.655, 6.104, 14.041], [5.07, 8.57, 16.353], [7.186, 4.286, 9.759], [6.857, 8.356, 6.941], [1.53, 6.946, 12.574], [1.328, 4.317, 12.173], [9.654, 3.664, 9.475], [6.986, 6.938, 10.234], [1.055, 6.288, 7.507], [1.864, 5.471, 13.203], [5.208, 3.316, 15.007], [1.317, 7.613, 8.397], [9.011, 9.152, 11.606], [0.813, 2.128, 5.666], [0.093, 8.872, 11.374], [2.126, 0.716, 7.559], [4.494, 0.376, 12.292], [8.854, 4.975, 11.67], [6.137, 9.443, 5.945], [8.108, 2.425, 11.309], [1.508, 7.256, 9.943], [4.015, 9.938, 11.054], [10.42, 2.15, 12.397], [3.486, 5.303, 13.088], [5.452, 5.758, 7.068], [8.878, 1.662, 12.514], [3.242, 7.932, 6.277], [4.287, 6.706, 6.461], [2.761, 9.004, 11.477], [4.372, 2.923, 6.47], [5.309, 5.519, 8.675], [1.237, 2.771, 11.732], [8.701, 9.713, 16.29], [5.904, 2.709, 18.836], [7.207, 1.276, 19.463], [2.181, 3.931, 22.79], [3.932, 5.345, 23.276], [5.781, 3.837, 20.592], [9.116, 9.398, 20.704], [3.931, 10.592, 23.289], [5.686, 6.457, 22.996], [7.241, 3.864, 17.564], [9.18, 3.927, 22.794], [0.431, 5.342, 23.276], [9.333, 3.96, 20.75], [4.279, 2.509, 21.009], [2.181, 1.205, 22.993], [2.511, 3.14, 20.8], [3.93, 9.218, 24.761], [3.403, 6.365, 19.532], [7.427, 3.97, 24.749], [10.185, 8.752, 17.32], [0.887, 7.209, 16.88], [9.182, 2.676, 24.378], [2.181, 9.179, 22.806], [3.928, 3.973, 24.747], [0.432, 10.59, 23.289], [3.184, 9.056, 17.948], [9.136, 0.522, 19.438], [0.45, 10.121, 21.191], [10.065, 5.706, 15.946], [1.015, 9.453, 15.787], [7.433, 5.343, 23.279], [0.431, 6.777, 24.807], [0.862, 10.021, 18.496], [3.932, 1.534, 24.806], [5.678, 3.932, 22.792], [5.679, 9.18, 22.806], [0.311, 2.592, 20.534], [3.87, 5.06, 21.033], [0.432, 1.533, 24.808], [0.434, 3.971, 24.747], [2.077, 7.654, 20.04], [2.182, 7.924, 24.385], [0.284, 5.184, 21.167], [7.437, 6.776, 24.81], [9.181, 1.2, 22.998], [5.684, 1.205, 22.996], [3.329, 10.293, 15.432], [5.887, 10.281, 18.995], [7.343, 10.444, 21.146], [3.18, 6.121, 17.456], [9.183, 6.455, 22.992], [9.18, 9.176, 22.805], [3.931, 6.778, 24.805], [5.662, 9.12, 20.674], [7.43, 10.59, 23.291], [5.682, 2.681, 24.377], [2.244, 1.29, 19.678], [2.148, 9.622, 20.259], [4.902, 7.477, 19.96], [2.321, 2.208, 16.673], [2.182, 2.681, 24.375], [3.923, 10.068, 21.096], [2.18, 6.457, 22.991], [6.929, 7.332, 14.806], [10.215, 1.341, 16.131], [8.164, 1.201, 15.825], [7.432, 1.531, 24.811], [9.183, 7.923, 24.385], [0.432, 9.218, 24.761], [5.683, 7.926, 24.387], [6.849, 7.903, 18.033], [7.427, 9.217, 24.763], [7.475, 2.656, 20.877], [8.888, 10.565, 12.34], [8.756, 4.272, 18.851], [2.37, 1.874, 12.499], [4.653, 10.474, 17.045], [2.535, 4.16, 17.058], [0.408, 1.534, 18.699], [6.515, 10.425, 15.942], [4.368, 2.133, 14.238], [2.743, 4.043, 18.922], [6.151, 5.197, 18.82], [8.295, 1.928, 13.973], [7.909, 6.194, 13.184], [9.546, 8.194, 19.192], [2.779, 7.938, 16.271], [7.471, 7.99, 20.802], [0.722, 4.402, 17.052], [4.19, 4.104, 15.971], [8.894, 7.272, 16.635], [7.125, 8.431, 16.257], [8.062, 1.961, 17.669], [8.398, 4.64, 16.144], [7.778, 6.576, 19.354], [7.453, 5.208, 21.141], [6.413, 2.723, 15.885], [1.508, 0.871, 15.218]]}, "run_times": ["melt and quench of 2 cells with the learned potential PET-MAD, 64 runs (169 atoms): 2,143 to 4,948 s each on 4 vCPUs (AMD EPYC, Intel Xeon).", "r²SCAN relaxation, 128 runs (169 atoms): 543 to 2,041 s each on 16 vCPUs (AMD EPYC, Intel Xeon).", "HSE06 single point, 4 runs (169 atoms): 779 to 1,603 s each on 16 vCPUs (AMD EPYC)."]}